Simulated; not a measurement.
{"material": "amorphous SiO₂/largely crystalline HfO₂ with an oxide layer of 75% Rb and 25% Mg", "family": "dipole layers between amorphous silica and largely crystalline hafnia", "design": {"dopant": "Rb", "codopant": "Mg", "share": 25}, "added_cations_1e14_per_cm2": {"Mg": 1.81, "Rb": 5.44}, "method": "Learned potentials made this structure. NEP89 quenched the two films, and PET-MAD relaxed them, and then, with every mass set to 25 u, melted the middle of the stack at 5000 K, held it at 3200 K for 4.5 ps, cooled it to 1400 K in 9 ps and then to 100 K, and relaxed it. r²SCAN at 500 eV (PAW, Γ point, dipole correction) then relaxed it for up to 12 steps, towards 0.12 eV/Å. Atoms tagged 0 stayed where the potentials put them, and those tagged 2 moved as one body. The undoped stacks' and crystalline oxides' values were calculated beforehand in the DFT code, with the same PAW files. A threshold shift is the vacuum step of a blank, which is the same stack with a layer of HfO₂, less this stack's.", "check_against_measurements": "This method missed its check: for six elements, differences between mean shifts were 0.32 V off, where 0.25 was allowed and predicting no change gives 0.44. That supports a large change's direction, and not its size. The other quantities are unchecked. No measured shift was compared for Rb.", "limits": "There is no silicon channel, gate metal or fixed charge, and the layer was put at the interface by hand. The potentials have no explicit long-range electrostatics. PET-MAD's energies favour large dipoles more than r²SCAN's do, so it probably exaggerates differences between layers. The slab's free faces can set its gap. The melt's height is fixed by an assumed volume for each oxide, which the added thickness mostly repeats.", "note": "This is one small glass. Its step scatters from glass to glass by 0.6 to 1.2 V, depending on the layer, so only the mean of many is a prediction. A state's shares are as the DFT code divides it among the atoms, and another division would give other shares.", "zero_of_the_shifts": "The blank only adds HfO₂ to HfO₂, which should shift nothing, yet its vacuum step lies 0.26 ± 0.05 V from that of the stack with no layer, for an unknown cause. So the zero of these shifts is unsure by about that much, and those from the blank were mostly more negative than the measured ones.", "threshold_shift_of_all_cells_V": {"mean": -1.719, "standard_error": 0.12, "cells": 122, "mean_from_the_stack_with_no_layer": -1.463}, "r2SCAN": {"vacuum_step_hafnia_less_silica_eV": 0.035, "slab_gap_eV": 3.626, "highest_filled_state_shares": {"Si": 0.0, "O": 0.9, "Hf": 0.09, "Mg": 0.0, "Rb": 0.0}, "lowest_empty_state_shares": {"Si": 0.15, "O": 0.62, "Hf": 0.02, "Mg": 0.02, "Rb": 0.18}, "threshold_shift_V": -0.886, "largest_force_left_eV_per_angstrom": 0.048, "dopants": {"Mg": {"effective_coordination_number": 3.79, "oxygen_bond_angstrom": 1.975, "share_of_its_oxygens_on_Si": 0.5, "share_of_its_oxygens_on_Hf": 0.62}, "Rb": {"effective_coordination_number": 5.51, "oxygen_bond_angstrom": 2.991, "share_of_its_oxygens_on_Si": 0.77, "share_of_its_oxygens_on_Hf": 0.35}}, "Si_O_Si_bridges": 43, "oxygens_on_one_Si": 10, "O_O_bonds": 0}, "structure_from_the_learned_potentials": {"cell_angstrom": [10.5, 10.5, 29.0], "elements": "Si O Si O O O O O O Si O O O O Si Si O Si O Si O O O O Si O Si Si O O Si O O Si Si Si O O O Si O Si O O O Si Si Si Si O O O O O O O O O O O Si Si O O Si O O Si O O O O O O O Hf Hf O O Hf O O O Hf O O Hf O Hf O O Hf O Hf O O Hf Hf O O Hf O O Hf O O O O Hf Hf Hf O O O O O Hf O Hf O O O O O O O O Hf Hf O O O Hf Hf Hf O O O O O O Hf Hf O O Mg Rb Rb Rb Rb Mg O O O Rb O Rb", "tags": "0001010000110101000111100111100111110110010100100001100100011101111000111121211111212121212121111122121121212222111221222221121112212212122212221111111111111", "positions_angstrom": [[9.522, 5.212, 6.409], [1.116, 10.161, 7.619], [8.882, 2.516, 6.402], [2.589, 8.941, 14.007], [2.77, 6.05, 5.576], [8.284, 3.804, 12.826], [8.828, 3.955, 5.625], [6.67, 3.954, 8.975], [2.35, 8.626, 5.694], [1.227, 9.735, 6.029], [0.303, 8.322, 12.587], [10.027, 5.69, 12.336], [7.623, 1.512, 6.135], [4.345, 8.391, 9.964], [9.323, 7.994, 6.348], [3.363, 4.451, 9.151], [2.025, 3.406, 5.314], [4.542, 7.228, 8.859], [2.175, 1.933, 7.364], [3.669, 9.814, 10.412], [7.549, 0.046, 10.879], [2.063, 4.232, 10.089], [0.944, 1.778, 9.677], [5.944, 7.46, 8.04], [6.15, 8.318, 6.66], [4.875, 0.057, 11.175], [0.461, 6.85, 11.789], [9.744, 8.07, 9.398], [2.98, 0.194, 9.257], [8.635, 5.38, 7.776], [1.447, 2.0, 5.907], [6.456, 0.802, 13.197], [6.217, 2.252, 10.888], [6.669, 5.839, 16.192], [9.344, 4.242, 11.768], [1.534, 2.849, 10.858], [1.71, 0.561, 5.186], [4.261, 3.146, 9.438], [5.371, 4.875, 16.224], [3.375, 7.465, 6.144], [9.518, 6.581, 5.566], [6.254, 0.792, 11.646], [7.717, 8.217, 6.241], [4.282, 5.77, 9.544], [3.365, 7.484, 7.77], [2.111, 4.739, 6.29], [1.992, 8.43, 12.637], [8.258, 4.146, 8.751], [6.875, 0.624, 7.301], [3.033, 4.495, 7.585], [9.944, 7.774, 7.854], [1.43, 7.524, 15.91], [0.143, 3.272, 11.633], [5.924, 9.937, 6.753], [8.842, 2.826, 8.0], [9.926, 9.676, 9.836], [4.935, 7.755, 5.689], [0.576, 4.932, 6.788], [10.242, 9.147, 5.66], [0.177, 7.068, 10.219], [8.278, 9.842, 9.648], [5.781, 2.678, 9.39], [5.98, 1.523, 8.293], [8.117, 8.186, 9.705], [2.418, 8.777, 15.684], [8.853, 4.476, 10.216], [6.511, 7.061, 15.167], [1.67, 0.915, 8.517], [10.326, 1.927, 6.03], [8.086, 10.448, 8.146], [2.484, 2.175, 11.9], [2.079, 6.832, 12.167], [6.318, 9.129, 17.981], [1.42, 1.055, 20.173], [1.413, 4.669, 23.809], [1.468, 0.341, 18.065], [8.418, 6.114, 22.279], [3.499, 1.207, 17.964], [0.248, 9.196, 18.639], [10.008, 7.761, 19.726], [4.953, 1.097, 20.198], [1.437, 3.908, 20.1], [6.662, 2.278, 21.803], [1.459, 5.174, 18.583], [1.407, 2.226, 23.746], [6.736, 4.011, 18.278], [3.162, 3.521, 23.385], [3.214, 6.48, 18.194], [6.663, 3.528, 23.39], [8.367, 1.102, 20.143], [4.916, 9.92, 23.806], [10.268, 2.454, 19.537], [10.16, 7.521, 21.788], [3.287, 7.716, 19.723], [2.904, 9.41, 18.797], [10.104, 6.633, 18.063], [8.276, 10.347, 18.24], [4.814, 10.386, 18.66], [6.666, 10.248, 21.992], [8.419, 9.926, 23.804], [3.015, 2.544, 19.533], [3.166, 4.992, 21.994], [1.393, 6.684, 20.092], [6.591, 7.728, 19.602], [10.163, 10.247, 21.982], [1.536, 10.085, 16.166], [3.161, 2.271, 21.798], [6.48, 6.562, 17.781], [4.916, 0.863, 22.284], [10.166, 8.775, 23.372], [1.414, 0.86, 22.271], [10.155, 2.275, 21.792], [8.285, 8.88, 19.688], [1.381, 2.319, 18.146], [8.316, 6.359, 20.039], [8.414, 2.233, 23.755], [4.916, 6.111, 22.282], [5.009, 6.307, 20.053], [3.168, 8.774, 23.376], [6.676, 7.526, 21.797], [3.17, 7.52, 21.793], [3.168, 10.244, 21.985], [4.91, 4.672, 23.814], [8.758, 9.37, 16.583], [8.558, 3.599, 19.84], [1.416, 7.478, 23.741], [3.074, 4.071, 18.023], [8.506, 5.052, 18.399], [6.737, 2.5, 19.681], [8.426, 7.482, 23.754], [6.665, 4.999, 22.0], [8.137, 5.175, 16.29], [8.414, 0.867, 22.277], [1.415, 6.106, 22.275], [4.847, 4.984, 18.315], [4.909, 2.229, 23.759], [9.841, 1.092, 18.026], [4.921, 7.479, 23.752], [8.416, 4.676, 23.81], [10.165, 4.993, 21.99], [4.989, 8.85, 20.086], [6.671, 8.776, 23.382], [10.162, 3.522, 23.381], [1.417, 9.92, 23.796], [10.246, 4.144, 18.039], [5.641, 8.2, 16.441], [0.14, 4.979, 15.124], [5.694, 4.777, 12.402], [3.645, 1.136, 14.157], [7.314, 2.499, 15.447], [10.398, 8.339, 16.829], [3.937, 8.926, 16.191], [4.831, 3.546, 19.76], [2.495, 9.438, 11.492], [8.008, 8.904, 13.901], [6.628, 1.141, 18.117], [10.342, 0.646, 12.308]]}, "structure_after_r2SCAN": {"cell_angstrom": [10.5, 10.5, 29.0], "elements": "Si O Si O O O O O O Si O O O O Si Si O Si O Si O O O O Si O Si Si O O Si O O Si Si Si O O O Si O Si O O O Si Si Si Si O O O O O O O O O O O Si Si O O Si O O Si O O O O O O O Hf Hf O O Hf O O O Hf O O Hf O Hf O O Hf O Hf O O Hf Hf O O Hf O O Hf O O O O Hf Hf Hf O O O O O Hf O Hf O O O O O O O O Hf Hf O O O Hf Hf Hf O O O O O O Hf Hf O O Mg Rb Rb Rb Rb Mg O O O Rb O Rb", "tags": "0001010000110101000111100111100111110110010100100001100100011101111000111121211111212121212121111122121121212222111221222221121112212212122212221111111111111", "positions_angstrom": [[9.522, 5.212, 6.409], [1.116, 10.161, 7.619], [8.882, 2.516, 6.402], [3.087, 8.468, 13.735], [2.77, 6.05, 5.576], [8.281, 3.696, 12.769], [8.828, 3.955, 5.625], [6.67, 3.954, 8.975], [2.35, 8.626, 5.694], [1.227, 9.735, 6.029], [0.504, 8.132, 12.61], [10.068, 5.595, 12.285], [7.623, 1.512, 6.135], [4.376, 8.4, 9.943], [9.323, 7.994, 6.348], [3.358, 4.441, 9.156], [2.025, 3.406, 5.314], [4.542, 7.228, 8.859], [2.175, 1.933, 7.364], [3.676, 9.816, 10.373], [7.544, 0.045, 10.868], [2.05, 4.187, 10.078], [0.94, 1.75, 9.679], [5.944, 7.46, 8.04], [6.15, 8.318, 6.66], [4.874, 0.07, 11.11], [0.534, 6.715, 11.712], [9.723, 8.058, 9.397], [2.996, 0.197, 9.217], [8.635, 5.38, 7.776], [1.447, 2.0, 5.907], [6.416, 0.713, 13.178], [6.225, 2.241, 10.886], [6.791, 5.37, 15.697], [9.348, 4.155, 11.738], [1.542, 2.804, 10.865], [1.71, 0.561, 5.186], [4.262, 3.141, 9.428], [5.51, 4.376, 15.68], [3.375, 7.465, 6.144], [9.518, 6.581, 5.566], [6.24, 0.776, 11.631], [7.717, 8.217, 6.241], [4.263, 5.771, 9.53], [3.365, 7.484, 7.77], [2.111, 4.739, 6.29], [2.192, 8.199, 12.465], [8.258, 4.146, 8.751], [6.875, 0.624, 7.301], [3.033, 4.495, 7.585], [9.944, 7.774, 7.854], [1.7, 7.102, 15.529], [0.15, 3.182, 11.65], [5.924, 9.937, 6.753], [8.842, 2.826, 8.0], [9.929, 9.658, 9.852], [4.935, 7.755, 5.689], [0.576, 4.932, 6.788], [10.242, 9.147, 5.66], [0.115, 7.016, 10.189], [8.285, 9.852, 9.651], [5.784, 2.678, 9.398], [5.98, 1.523, 8.293], [8.1, 8.196, 9.701], [2.705, 8.35, 15.374], [8.904, 4.438, 10.188], [6.612, 6.583, 14.65], [1.67, 0.915, 8.517], [10.326, 1.927, 6.03], [8.086, 10.448, 8.146], [2.498, 2.132, 11.904], [2.18, 6.653, 11.848], [6.53, 8.664, 17.553], [1.522, 0.567, 19.658], [1.529, 4.169, 23.29], [1.543, -0.143, 17.601], [8.534, 5.614, 21.76], [3.605, 0.699, 17.444], [0.271, 8.742, 18.103], [10.125, 7.262, 19.211], [5.04, 0.596, 19.656], [1.58, 3.411, 19.603], [6.777, 1.779, 21.284], [1.606, 4.648, 18.092], [1.522, 1.726, 23.227], [6.864, 3.534, 17.77], [3.278, 3.022, 22.866], [3.338, 5.959, 17.696], [6.779, 3.028, 22.871], [8.5, 0.606, 19.615], [5.032, 9.42, 23.287], [10.374, 1.971, 19.034], [10.276, 7.021, 21.269], [3.396, 7.208, 19.218], [2.934, 8.921, 18.382], [10.21, 6.154, 17.534], [8.426, 9.833, 17.763], [4.907, 9.848, 18.121], [6.782, 9.748, 21.473], [8.535, 9.426, 23.284], [3.16, 2.028, 19.029], [3.282, 4.492, 21.475], [1.503, 6.184, 19.566], [6.717, 7.245, 19.129], [10.279, 9.748, 21.463], [1.764, 9.664, 15.68], [3.277, 1.771, 21.279], [6.553, 6.106, 17.25], [5.032, 0.363, 21.764], [10.282, 8.275, 22.853], [1.53, 0.36, 21.752], [10.271, 1.775, 21.273], [8.418, 8.381, 19.236], [1.504, 1.837, 17.652], [8.443, 5.869, 19.52], [8.53, 1.733, 23.236], [5.032, 5.611, 21.763], [5.143, 5.808, 19.536], [3.284, 8.274, 22.857], [6.792, 7.027, 21.278], [3.286, 7.02, 21.274], [3.284, 9.744, 21.466], [5.026, 4.172, 23.295], [8.868, 8.871, 16.052], [8.671, 3.111, 19.334], [1.532, 6.978, 23.222], [3.21, 3.548, 17.479], [8.642, 4.571, 17.908], [6.847, 1.999, 19.158], [8.542, 6.983, 23.235], [6.781, 4.499, 21.481], [8.274, 4.756, 15.825], [8.53, 0.367, 21.758], [1.531, 5.606, 21.756], [4.967, 4.496, 17.811], [5.025, 1.729, 23.24], [9.945, 0.648, 17.481], [5.037, 6.979, 23.233], [8.531, 4.177, 23.291], [10.281, 4.493, 21.47], [5.087, 8.346, 19.548], [6.787, 8.276, 22.863], [10.278, 3.023, 22.862], [1.533, 9.42, 23.277], [10.376, 3.653, 17.538], [5.922, 7.77, 15.991], [0.358, 4.492, 14.782], [5.55, 4.533, 12.649], [3.778, 1.131, 14.495], [7.64, 2.07, 15.203], [10.524, 7.838, 16.308], [4.189, 8.548, 16.023], [4.954, 3.061, 19.243], [2.482, 9.37, 11.398], [8.037, 8.52, 13.391], [6.756, 0.652, 17.604], [10.616, 0.489, 12.481]]}, "run_times": ["melt and quench of 2 cells with the learned potential PET-MAD, 64 runs (157 atoms): 2,213 to 6,063 s each on 4 vCPUs (AMD EPYC, Intel Xeon).", "r²SCAN relaxation, 122 runs (157 atoms): 121 to 1,077 s each on 16 vCPUs (AMD EPYC, Intel Xeon).", "HSE06 single point, 4 runs (157 atoms): 434 to 821 s each on 16 vCPUs (AMD EPYC, Intel Xeon)."]}